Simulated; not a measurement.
{"formula": "CdZnSe2", "space_group": "P-4m2", "property": "vacancy", "of": {"defect": "Se vacancy", "charge": 0}, "method": {"name": "r²SCAN+rVV10 supercell, relaxed in a fixed cell", "program": "dft", "known_error": "In 25 pure metals the vacancy's energy was 0.3 eV from the measured one on average and up to 1.1 eV off, and five vacancies other than O's in compounds with a gap were 0.2 to 1.1 eV too low; no alloy or metallic compound was checked, and of magnetic compounds only two oxides, whose O vacancies were 0.3 and 0.9 eV too high."}, "notes": ["It is in a supercell of 64 atoms that repeats every 11.9 Å.", "In the compound the chemical potential of Se is at most its element's, and wherever it is lower, the vacancy costs less by as much.", "Only the neutral defect was calculated, though in a crystal with a gap a charged one may cost less.", "The remaining notes are on the crystal's structure and ground state.", "The gap in r²SCAN+rVV10 is typically 20 to 30% too narrow, by our tests."], "values": {"formation_energy_with_its_atom_put_in_its_element_eV": 2.98, "the_same_with_no_atom_moved_eV": 4.17, "element_as": "trigonal Se (space group P3_121)", "change_of_net_moment_muB": 0.0}, "structure": {"cell": {"a": 4.125, "c": 5.939}, "sites": [["Cd", "1a", 0, 0, 0], ["Zn", "1c", 0.5, 0.5, 0.5], ["Se", "2g", 0, 0.5, 0.2739]], "relaxed_in": "r²SCAN+rVV10", "starting_structure": "a calculated one from the Materials Project"}, "ground_state": {"method": "r²SCAN+rVV10", "program": "dft", "energy_above_hull_meV_per_atom": 14, "magnetic_order": "none"}, "notes_on_the_results": {"notes": ["Relaxing moves the nearest atoms: 2 Zn by 0.42 Å outwards; 2 Cd by 0.76 Å inwards. The only distance that shortens by 0.4 Å or more, to under 3.6 Å, is Cd–Cd, from 4.12 to 2.77 Å.", "The crystal's gap in r²SCAN+rVV10 is 1.30 eV, and the vacancy leaves no level deep in it, and no free electrons or holes. Its filled levels lie in the valence band or near it, so any electrons that it frees lie that low, which doesn't rule out a deep donor.", "A learned potential (PET-OMat) gave DFT its first guess. It also pushed the atoms around this vacancy to look for other minima, and the lowest that it reached in that way led DFT to the same energy as another starting structure. From the undistorted crystal, DFT reached the same energy.", "The remaining notes are on the crystal's structure and ground state.", "Another structure of this formula, one built by analogy in space group I-42d, lies 10 meV per atom below the crystal."]}, "run_times": {"this_property": ["The learned potential PET-OMat, relaxations of a supercell with a vacancy (63 atoms, 1 defect position): 55 s on 16 vCPUs (AMD EPYC).", "r²SCAN+rVV10 relaxation in a fixed cell, 4 runs (4 k-points): from 41 s (64 atoms, 5 steps) to 97 s (63 atoms, 9 steps) on 16 vCPUs (AMD EPYC), summing to 4.5 min.", "r²SCAN+rVV10 single point, 8 runs (63 atoms): from 27 s (4 k-points) to 88 s (3×3×3 k-mesh) on 16 vCPUs, summing to 7.2 min.", "r²SCAN+rVV10 single point, 2 runs (4 atoms): 5 s (64 k-points) and 12 s (432 k-points) on 4 vCPUs (AMD EPYC).", "Together these used 3.4 vCPU-hours.", "Its runs, timed or not, include those on the perfect crystal, but not any shared ones behind its element's energy."]}}